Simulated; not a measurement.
{"formula": "In3GaN4", "space_group": "Cm", "property": "point defect", "of": {"defect": "Sn on In's site", "site": ["In", "2a", 0.4888, 0, 0.4893]}, "method": {"name": "r²SCAN supercell at one k-point, searched from several starting structures in PBEsol, corrected for its size, and set against HSE06's band edges, with the energies of the states that are stable or nearly so from a larger supercell of 144 atoms", "program": "VASP 6.6.1, with our DFT code for the band edges and the permittivity, and pydefect 0.10.1 for the correction", "known_error": "Twenty donors' levels were 0.15 eV from measured ones on average, but the seven deeper than 0.1 eV were 0.4 off and the worst 1.4; formation energies were 0.5 eV off for Schottky and Frenkel pairs, nearly all in halides, and a like calculation of neutral oxygen vacancies was 0.8 eV off; those tests had no larger supercell."}, "notes": ["Only the nearest neighbours are listed, so longer bonds may be left out. An element's sites are numbered in the order in which the structure lists them."], "caution": "Some of these results are doubtful; see the notes after them.", "values": {"host_band_gap_eV": 1.01, "stable_charges": [1, 0], "further_charges_may_be_stable": true, "transition_levels": [{"charges": "+1/0", "above_valence_band_eV": 1.0, "below_conduction_band_eV": 0.01, "kind": "shallow donor"}], "formation_energy_with_fermi_level_at_valence_band_top_eV": {"+1": -1.46, "0": -0.46}, "formation_energy_with_fermi_level_in_mid_gap_eV": -0.95, "growth_for_these_energies": {"chemical_potentials_from_elements_at_0_K_eV": {"Sn": 0.0, "In": 0.0}, "in_equilibrium_with": ["the phases into which the crystal would decompose, in its place", "elemental In", "elemental Sn", "solid GaN from the Materials Project"]}}, "structure": {"cell": {"a": 12.681, "b": 3.449, "c": 5.992, "beta": 117.93}, "sites": [["In", "2a", 0, 0, 0], ["In", "2a", 0.2441, 0, 0.9068], ["In", "2a", 0.4888, 0, 0.4893], ["Ga", "2a", 0.7457, 0, 0.4176], ["N", "2a", 0.1947, 0, 0.2137], ["N", "2a", 0.4337, 0, 0.0975], ["N", "2a", 0.6827, 0, 0.6624], ["N", "2a", 0.9213, 0, 0.5933]], "relaxed_in": "r²SCAN", "starting_structure": "an ordered model of a disordered alloy, made by putting other elements into a structure from the Materials Project or the Crystallography Open Database and relaxing it with the learned potential PET-OMat"}, "ground_state": {"method": "r²SCAN", "program": "our DFT code", "energy_above_hull_meV_per_atom": 47, "magnetic_order": "none"}, "notes_on_the_results": {"notes": ["Its formation energy is below zero at every Fermi level, so either the crystal takes up this defect in bulk, or a competing phase that would limit it isn't listed.", "Charges from +1 to −1 were calculated, in a supercell of 72 atoms whose images lie 10.3 Å apart. There, at one mean-value k-point, away from Γ, VASP relaxed 30 defect structures with PBEsol, and then, with r²SCAN, the best at each charge that the defect held. A relaxation stops, often at its first step in the second functional, once it is predicted to gain under 4 meV more in the first or 8 meV in the second, and that gain is counted. One that runs out of steps may have up to 50 meV left. The size correction (after Kumagai and Oba) uses a static permittivity of 11.9 to 13.2 by axis, from our DFT code's perturbation theory with r²SCAN. That functional gives this crystal a direct gap of only 0.33 eV, so the permittivity is a rough one, from a coarse k-mesh that avoids the points of high symmetry. Each of three sites of In had its own search through the charges. The numbers here are for the site In3, on which the defect costs least in r²SCAN, to within 0.05 eV, at a charge of +1.", "Aligned by the mean electrostatic potential, HSE06's valence-band top lies 0.49 eV below r²SCAN's, and its conduction-band bottom 0.18 eV above r²SCAN's, whose gap is 0.34 eV with the supercell's settings. Unless it is said below, a deep level stays put while those edges move, so its depth changes by that edge's shift.", "With r²SCAN, VASP also relaxed the states that are stable or nearly so in a larger supercell, of 144 atoms whose images lie 13.2 Å apart, and corrected them likewise. That changed their energies by −0.01 eV at +1. The results include those changes, while the structures and any other state's energy are the first cell's. Counting from the valence-band top, the first cell alone gave (+1/0) shallow, under 0.01 eV from the conduction-band bottom by a hydrogen-like model.", "The level (+1/0) is shallow: no deeper state of its electron was found by a search that began in PBEsol, and a hydrogen-like model with a calculated band mass of 0.082 free-electron masses binds it by under 0.01 eV.", "At a charge of +1, it has 4 N at 2.05 to 2.10 Å, where In had 4 N at 2.11 to 2.18 Å.", "By these energies the crystal can't form from N₂ at 1000 K and 1 bar (−1.03 eV for N), so, of the growths that its competing phases allow, the one that needs the least of that gas is taken, whether or not it is the best. These energies put the crystal 47 meV per atom above its competing phases of other formulas, so it is taken as level with them, which narrows the chemical potentials' range or fixes them.", "At a charge of −1 the extra electrons spread widely from each of the search's usual starting structures that settled in PBEsol, whose conduction band lies too low. So four distorted starting structures were relaxed again at a k-point where that band lies 0.84 eV higher. None gave a settled structure with those electrons localised in the gap. A DX centre isn't ruled out.", "The levels on the other sites are only for information, and are from r²SCAN's energies in the first supercell, counted from HSE06's valence-band top. On In1 it costs 0.01 eV more in mid-gap, and has (+1/0) shallow, under 0.01 eV from the conduction-band bottom by a hydrogen-like model. On In2 it costs 0.12 eV more in mid-gap, and has (+1/0) shallow, under 0.01 eV from the conduction-band bottom by a hydrogen-like model.", "The remaining notes are on the crystal's structure and ground state.", "Another structure of this formula, one from the Materials Project in space group P6_3mc, lies 26 meV per atom below the crystal.", "In r²SCAN, a gap as narrow as this crystal's is often half the real one, or less."]}, "run_times": {"this_property": ["Our DFT code, r²SCAN single point (8 atoms, 80 k-points): 6 s on 4 vCPUs (Intel Xeon 6975P-C).", "Our DFT code, HSE06 single point with band energies (8 atoms, 135 k-points, bands at 1 k-point): 65 s on 16 vCPUs (AMD EPYC).", "Our DFT code, r²SCAN single point with band energies (8 atoms, 225 k-points, bands at 4 k-points): 16 s on 4 vCPUs (Intel Xeon).", "Our DFT code, r²SCAN DFPT permittivity and Born charges with their ground state (8 atoms, 80 k-points): 64 s on 16 vCPUs (AMD EPYC).", "Our DFT code, r²SCAN DFPT Γ-point phonons with their ground state (8 atoms, 80 k-points): 5.4 min on 16 vCPUs (AMD EPYC).", "pydefect, finite-size charge corrections, 28 runs: 2 to 3 s each on 4 vCPUs, summing to 67 s.", "Its runs, timed or not, include those on the perfect crystal, and any on an element, but not those behind its hull of competing phases."]}}